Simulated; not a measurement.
{"series": "A radical breaks one of a surface atom's bonds (the etchant: Cl; the surface: Si(100)-(2×1), with one Cl on each dimer atom; the site: 1; the bond: to *Si (a back bond); the atom's end groups: Cl₃; the atom's bonds to the solid: 1; the atom that the radical attacks: the reacting one; the earlier steps: 2 × Cl₂)", "what_changes": "the reacting element", "about": "These values are gathered from the members' own records, and the series may have further members that aren't given here. A pair of members is compared in the methods that have both. The methods disagree on it if two put it in opposite orders, each by more than any stated margin, and it's otherwise too close to tell if one is within that margin. Signs are counted likewise. A percentage is null where the mean size is within the margin. Agreement between methods doesn't show that they're right.", "quantities": [{"quantity": "the barrier from the lowest earlier minimum on the surface to the saddle, in eV", "methods_and_checks": ["Plane-wave PAW DFT on slabs in the DFT code, with no zero-point terms. A learned potential proposed the structures, r²SCAN+rVV10 converged them, and any other method is a single point on those. For five abstractions of H from silanes and germane by H or Br atoms in the gas, whose measured activation energies are 0.03 to 0.22 eV, r²SCAN+rVV10 and HSE06-D3(BJ) gave no barrier, and CCSD(T) on r²SCAN+rVV10's paths was 67% too low, so all missed our mark. The highest step of one atom's removal didn't predict the measured activation energies of eight whole etches of Si and SiO₂, and missed our mark. Three of those, all by halogens or their atoms, had a stage for which no path to a stable product was found, and the other five were off by 0.8 eV on average (about 80%). RPBE has no dispersion term, so can put a state that dispersion binds, as it does a large adsorbed molecule, far too high. The methods' agreement is therefore also counted without it. A value “on a cluster” is a hybrid's on the slab, corrected to the named method on a cluster that is cut from it, and so isn't independent of that hybrid's."], "members": [{"member": "Ge", "note": "Its own record lists a doubt. Earlier steps left its group in a pit, and the value includes the relief of any strain there. Its layer is crowded, and the value includes that strain or its relief.", "r²SCAN+rVV10": 0.48, "CCSD(T) on a cluster": 0.59, "HSE06-D3(BJ)": 0.6, "rev-vdW-DF2": 0.36, "RPBE": 0.53, "ωB97M-V on a cluster": 0.6}, {"member": "Si", "note": "Its own record lists a doubt. Earlier steps left its group in a pit, and the value includes the relief of any strain there. Its layer is crowded, and the value includes that strain or its relief. Its path was found by leading the etchant in along one line, and a free one may react elsewhere first.", "r²SCAN+rVV10": 0.44, "CCSD(T) on a cluster": 0.62, "HSE06-D3(BJ)": 0.62, "rev-vdW-DF2": 0.34, "RPBE": 0.48, "ωB97M-V on a cluster": 0.63}], "agreement": {"margin": 0.03, "all methods but CCSD(T) on a cluster and RPBE and ωB97M-V on a cluster": {"on_each_member's_sign": {"agree": 2, "disagree": 0}, "on_each_pair's_order": {"agree": 0, "disagree": 0, "too_close_to_tell": 1}}, "all methods": {"on_each_member's_sign": {"agree": 2, "disagree": 0}, "on_each_pair's_order": {"agree": 0, "disagree": 0, "too_close_to_tell": 1}}, "HSE06-D3(BJ) against r²SCAN+rVV10": {"on_each_member's_sign": {"agree": 2, "disagree": 0}, "on_each_pair's_order": {"agree": 0, "disagree": 0, "too_close_to_tell": 1}, "mean_difference": 0.15, "mean_absolute_difference_as_percent_of_the_mean_size": 32.6, "mean_absolute_difference_in_changes_between_members_as_percent_of_their_mean_size": 150.0}, "rev-vdW-DF2 against r²SCAN+rVV10": {"on_each_member's_sign": {"agree": 2, "disagree": 0}, "on_each_pair's_order": {"agree": 0, "disagree": 0, "too_close_to_tell": 1}, "mean_difference": -0.11, "mean_absolute_difference_as_percent_of_the_mean_size": 23.9, "mean_absolute_difference_in_changes_between_members_as_percent_of_their_mean_size": 50.0}, "CCSD(T) on a cluster against r²SCAN+rVV10": {"on_each_member's_sign": {"agree": 2, "disagree": 0}, "on_each_pair's_order": {"agree": 0, "disagree": 0, "too_close_to_tell": 1}, "mean_difference": 0.145, "mean_absolute_difference_as_percent_of_the_mean_size": 31.5, "mean_absolute_difference_in_changes_between_members_as_percent_of_their_mean_size": 175.0}, "RPBE against r²SCAN+rVV10": {"on_each_member's_sign": {"agree": 2, "disagree": 0}, "on_each_pair's_order": {"agree": 1, "disagree": 0}, "mean_difference": 0.045, "mean_absolute_difference_as_percent_of_the_mean_size": 9.8, "mean_absolute_difference_in_changes_between_members_as_percent_of_their_mean_size": 25.0}, "ωB97M-V on a cluster against r²SCAN+rVV10": {"on_each_member's_sign": {"agree": 2, "disagree": 0}, "on_each_pair's_order": {"agree": 0, "disagree": 0, "too_close_to_tell": 1}, "mean_difference": 0.155, "mean_absolute_difference_as_percent_of_the_mean_size": 33.7, "mean_absolute_difference_in_changes_between_members_as_percent_of_their_mean_size": 175.0}}}, {"quantity": "the largest rise on the whole way from the reactants to the products, any desorption included, in eV", "methods_and_checks": ["Plane-wave PAW DFT on slabs in the DFT code, with no zero-point terms. A learned potential proposed the structures, r²SCAN+rVV10 converged them, and any other method is a single point on those. For five abstractions of H from silanes and germane by H or Br atoms in the gas, whose measured activation energies are 0.03 to 0.22 eV, r²SCAN+rVV10 and HSE06-D3(BJ) gave no barrier, and CCSD(T) on r²SCAN+rVV10's paths was 67% too low, so all missed our mark. The highest step of one atom's removal didn't predict the measured activation energies of eight whole etches of Si and SiO₂, and missed our mark. Three of those, all by halogens or their atoms, had a stage for which no path to a stable product was found, and the other five were off by 0.8 eV on average (about 80%). RPBE has no dispersion term, so can put a state that dispersion binds, as it does a large adsorbed molecule, far too high. The methods' agreement is therefore also counted without it. A value “on a cluster” is a hybrid's on the slab, corrected to the named method on a cluster that is cut from it, and so isn't independent of that hybrid's."], "members": [{"member": "Ge", "note": "Its own record lists a doubt. Earlier steps left its group in a pit, and the value includes the relief of any strain there. Its layer is crowded, and the value includes that strain or its relief.", "r²SCAN+rVV10": 0.48, "CCSD(T) on a cluster": 0.59, "HSE06-D3(BJ)": 0.6, "rev-vdW-DF2": 0.36, "RPBE": 0.53, "ωB97M-V on a cluster": 0.6}, {"member": "Si", "note": "Its own record lists a doubt. Earlier steps left its group in a pit, and the value includes the relief of any strain there. Its layer is crowded, and the value includes that strain or its relief. Its path was found by leading the etchant in along one line, and a free one may react elsewhere first.", "r²SCAN+rVV10": 0.44, "CCSD(T) on a cluster": 0.62, "HSE06-D3(BJ)": 0.62, "rev-vdW-DF2": 0.34, "RPBE": 0.48, "ωB97M-V on a cluster": 0.63}], "agreement": {"margin": 0.03, "all methods but CCSD(T) on a cluster and RPBE and ωB97M-V on a cluster": {"on_each_member's_sign": {"agree": 2, "disagree": 0}, "on_each_pair's_order": {"agree": 0, "disagree": 0, "too_close_to_tell": 1}}, "all methods": {"on_each_member's_sign": {"agree": 2, "disagree": 0}, "on_each_pair's_order": {"agree": 0, "disagree": 0, "too_close_to_tell": 1}}, "HSE06-D3(BJ) against r²SCAN+rVV10": {"on_each_member's_sign": {"agree": 2, "disagree": 0}, "on_each_pair's_order": {"agree": 0, "disagree": 0, "too_close_to_tell": 1}, "mean_difference": 0.15, "mean_absolute_difference_as_percent_of_the_mean_size": 32.6, "mean_absolute_difference_in_changes_between_members_as_percent_of_their_mean_size": 150.0}, "rev-vdW-DF2 against r²SCAN+rVV10": {"on_each_member's_sign": {"agree": 2, "disagree": 0}, "on_each_pair's_order": {"agree": 0, "disagree": 0, "too_close_to_tell": 1}, "mean_difference": -0.11, "mean_absolute_difference_as_percent_of_the_mean_size": 23.9, "mean_absolute_difference_in_changes_between_members_as_percent_of_their_mean_size": 50.0}, "CCSD(T) on a cluster against r²SCAN+rVV10": {"on_each_member's_sign": {"agree": 2, "disagree": 0}, "on_each_pair's_order": {"agree": 0, "disagree": 0, "too_close_to_tell": 1}, "mean_difference": 0.145, "mean_absolute_difference_as_percent_of_the_mean_size": 31.5, "mean_absolute_difference_in_changes_between_members_as_percent_of_their_mean_size": 175.0}, "RPBE against r²SCAN+rVV10": {"on_each_member's_sign": {"agree": 2, "disagree": 0}, "on_each_pair's_order": {"agree": 1, "disagree": 0}, "mean_difference": 0.045, "mean_absolute_difference_as_percent_of_the_mean_size": 9.8, "mean_absolute_difference_in_changes_between_members_as_percent_of_their_mean_size": 25.0}, "ωB97M-V on a cluster against r²SCAN+rVV10": {"on_each_member's_sign": {"agree": 2, "disagree": 0}, "on_each_pair's_order": {"agree": 0, "disagree": 0, "too_close_to_tell": 1}, "mean_difference": 0.155, "mean_absolute_difference_as_percent_of_the_mean_size": 33.7, "mean_absolute_difference_in_changes_between_members_as_percent_of_their_mean_size": 175.0}}}, {"quantity": "the saddle's energy from the gas, in eV", "methods_and_checks": ["Plane-wave PAW DFT on slabs in the DFT code, with no zero-point terms. A learned potential proposed the structures, r²SCAN+rVV10 converged them, and any other method is a single point on those. For five abstractions of H from silanes and germane by H or Br atoms in the gas, whose measured activation energies are 0.03 to 0.22 eV, r²SCAN+rVV10 and HSE06-D3(BJ) gave no barrier, and CCSD(T) on r²SCAN+rVV10's paths was 67% too low, so all missed our mark. The highest step of one atom's removal didn't predict the measured activation energies of eight whole etches of Si and SiO₂, and missed our mark. Three of those, all by halogens or their atoms, had a stage for which no path to a stable product was found, and the other five were off by 0.8 eV on average (about 80%). RPBE has no dispersion term, so can put a state that dispersion binds, as it does a large adsorbed molecule, far too high. The methods' agreement is therefore also counted without it. A value “on a cluster” is a hybrid's on the slab, corrected to the named method on a cluster that is cut from it, and so isn't independent of that hybrid's."], "members": [{"member": "Ge", "note": "Its own record lists a doubt. Earlier steps left its group in a pit, and the value includes the relief of any strain there. Its layer is crowded, and the value includes that strain or its relief.", "r²SCAN+rVV10": 0.05, "CCSD(T) on a cluster": 0.44, "HSE06-D3(BJ)": 0.26, "rev-vdW-DF2": -0.18, "RPBE": 0.33, "ωB97M-V on a cluster": 0.36}, {"member": "Si", "note": "Its own record lists a doubt. Earlier steps left its group in a pit, and the value includes the relief of any strain there. Its layer is crowded, and the value includes that strain or its relief. Its path was found by leading the etchant in along one line, and a free one may react elsewhere first.", "r²SCAN+rVV10": 0.06, "CCSD(T) on a cluster": 0.48, "HSE06-D3(BJ)": 0.32, "rev-vdW-DF2": -0.14, "RPBE": 0.33, "ωB97M-V on a cluster": 0.41}], "agreement": {"margin": 0.03, "all methods but CCSD(T) on a cluster and RPBE and ωB97M-V on a cluster": {"on_each_member's_sign": {"agree": 0, "disagree": 2}, "on_each_pair's_order": {"agree": 0, "disagree": 0, "too_close_to_tell": 1}}, "all methods": {"on_each_member's_sign": {"agree": 0, "disagree": 2}, "on_each_pair's_order": {"agree": 0, "disagree": 0, "too_close_to_tell": 1}}, "HSE06-D3(BJ) against r²SCAN+rVV10": {"on_each_member's_sign": {"agree": 2, "disagree": 0}, "on_each_pair's_order": {"agree": 0, "disagree": 0, "too_close_to_tell": 1}, "mean_difference": 0.235, "mean_absolute_difference_as_percent_of_the_mean_size": 427.3, "mean_absolute_difference_in_changes_between_members_as_percent_of_their_mean_size": null}, "rev-vdW-DF2 against r²SCAN+rVV10": {"on_each_member's_sign": {"agree": 0, "disagree": 2}, "on_each_pair's_order": {"agree": 0, "disagree": 0, "too_close_to_tell": 1}, "mean_difference": -0.215, "mean_absolute_difference_as_percent_of_the_mean_size": 390.9, "mean_absolute_difference_in_changes_between_members_as_percent_of_their_mean_size": null}, "CCSD(T) on a cluster against r²SCAN+rVV10": {"on_each_member's_sign": {"agree": 2, "disagree": 0}, "on_each_pair's_order": {"agree": 0, "disagree": 0, "too_close_to_tell": 1}, "mean_difference": 0.405, "mean_absolute_difference_as_percent_of_the_mean_size": 736.4, "mean_absolute_difference_in_changes_between_members_as_percent_of_their_mean_size": null}, "RPBE against r²SCAN+rVV10": {"on_each_member's_sign": {"agree": 2, "disagree": 0}, "on_each_pair's_order": {"agree": 0, "disagree": 0, "too_close_to_tell": 1}, "mean_difference": 0.275, "mean_absolute_difference_as_percent_of_the_mean_size": 500.0, "mean_absolute_difference_in_changes_between_members_as_percent_of_their_mean_size": null}, "ωB97M-V on a cluster against r²SCAN+rVV10": {"on_each_member's_sign": {"agree": 2, "disagree": 0}, "on_each_pair's_order": {"agree": 0, "disagree": 0, "too_close_to_tell": 1}, "mean_difference": 0.33, "mean_absolute_difference_as_percent_of_the_mean_size": 600.0, "mean_absolute_difference_in_changes_between_members_as_percent_of_their_mean_size": null}}}, {"quantity": "the adsorption energy, in eV", "methods_and_checks": ["Plane-wave PAW DFT on slabs in the DFT code, with no zero-point terms. A learned potential proposed the structures, r²SCAN+rVV10 converged them, and any other method is a single point on those. For five abstractions of H from silanes and germane by H or Br atoms in the gas, whose measured activation energies are 0.03 to 0.22 eV, r²SCAN+rVV10 and HSE06-D3(BJ) gave no barrier, and CCSD(T) on r²SCAN+rVV10's paths was 67% too low, so all missed our mark. The highest step of one atom's removal didn't predict the measured activation energies of eight whole etches of Si and SiO₂, and missed our mark. Three of those, all by halogens or their atoms, had a stage for which no path to a stable product was found, and the other five were off by 0.8 eV on average (about 80%). RPBE has no dispersion term, so can put a state that dispersion binds, as it does a large adsorbed molecule, far too high. The methods' agreement is therefore also counted without it. A value “on a cluster” is a hybrid's on the slab, corrected to the named method on a cluster that is cut from it, and so isn't independent of that hybrid's."], "members": [{"member": "Ge", "note": "Its own record lists a doubt. Earlier steps left its group in a pit, and the value includes the relief of any strain there. Its layer is crowded, and the value includes that strain or its relief.", "r²SCAN+rVV10": -0.43, "CCSD(T) on a cluster": -0.15, "HSE06-D3(BJ)": -0.34, "rev-vdW-DF2": -0.54, "RPBE": -0.2, "ωB97M-V on a cluster": -0.24}, {"member": "Si", "note": "Its own record lists a doubt. Earlier steps left its group in a pit, and the value includes the relief of any strain there. Its layer is crowded, and the value includes that strain or its relief.", "r²SCAN+rVV10": -0.38, "CCSD(T) on a cluster": -0.14, "HSE06-D3(BJ)": -0.3, "rev-vdW-DF2": -0.48, "RPBE": -0.14, "ωB97M-V on a cluster": -0.22}], "agreement": {"margin": 0.03, "all methods but CCSD(T) on a cluster and RPBE and ωB97M-V on a cluster": {"on_each_member's_sign": {"agree": 2, "disagree": 0}, "on_each_pair's_order": {"agree": 1, "disagree": 0}}, "all methods": {"on_each_member's_sign": {"agree": 2, "disagree": 0}, "on_each_pair's_order": {"agree": 0, "disagree": 0, "too_close_to_tell": 1}}, "HSE06-D3(BJ) against r²SCAN+rVV10": {"on_each_member's_sign": {"agree": 2, "disagree": 0}, "on_each_pair's_order": {"agree": 1, "disagree": 0}, "mean_difference": 0.085, "mean_absolute_difference_as_percent_of_the_mean_size": 21.0, "mean_absolute_difference_in_changes_between_members_as_percent_of_their_mean_size": 20.0}, "rev-vdW-DF2 against r²SCAN+rVV10": {"on_each_member's_sign": {"agree": 2, "disagree": 0}, "on_each_pair's_order": {"agree": 1, "disagree": 0}, "mean_difference": -0.105, "mean_absolute_difference_as_percent_of_the_mean_size": 25.9, "mean_absolute_difference_in_changes_between_members_as_percent_of_their_mean_size": 20.0}, "CCSD(T) on a cluster against r²SCAN+rVV10": {"on_each_member's_sign": {"agree": 2, "disagree": 0}, "on_each_pair's_order": {"agree": 0, "disagree": 0, "too_close_to_tell": 1}, "mean_difference": 0.26, "mean_absolute_difference_as_percent_of_the_mean_size": 64.2, "mean_absolute_difference_in_changes_between_members_as_percent_of_their_mean_size": 80.0}, "RPBE against r²SCAN+rVV10": {"on_each_member's_sign": {"agree": 2, "disagree": 0}, "on_each_pair's_order": {"agree": 1, "disagree": 0}, "mean_difference": 0.235, "mean_absolute_difference_as_percent_of_the_mean_size": 58.0, "mean_absolute_difference_in_changes_between_members_as_percent_of_their_mean_size": 20.0}, "ωB97M-V on a cluster against r²SCAN+rVV10": {"on_each_member's_sign": {"agree": 2, "disagree": 0}, "on_each_pair's_order": {"agree": 0, "disagree": 0, "too_close_to_tell": 1}, "mean_difference": 0.175, "mean_absolute_difference_as_percent_of_the_mean_size": 43.2, "mean_absolute_difference_in_changes_between_members_as_percent_of_their_mean_size": 60.0}}}, {"quantity": "the reaction energy, in eV", "methods_and_checks": ["Plane-wave PAW DFT on slabs in the DFT code, with no zero-point terms. A learned potential proposed the structures, r²SCAN+rVV10 converged them, and any other method is a single point on those. For five abstractions of H from silanes and germane by H or Br atoms in the gas, whose measured activation energies are 0.03 to 0.22 eV, r²SCAN+rVV10 and HSE06-D3(BJ) gave no barrier, and CCSD(T) on r²SCAN+rVV10's paths was 67% too low, so all missed our mark. The highest step of one atom's removal didn't predict the measured activation energies of eight whole etches of Si and SiO₂, and missed our mark. Three of those, all by halogens or their atoms, had a stage for which no path to a stable product was found, and the other five were off by 0.8 eV on average (about 80%). RPBE has no dispersion term, so can put a state that dispersion binds, as it does a large adsorbed molecule, far too high. The methods' agreement is therefore also counted without it. A value “on a cluster” is a hybrid's on the slab, corrected to the named method on a cluster that is cut from it, and so isn't independent of that hybrid's."], "members": [{"member": "Ge", "note": "Its own record lists a doubt. Earlier steps left its group in a pit, and the value includes the relief of any strain there. Its layer is crowded, and the value includes that strain or its relief.", "r²SCAN+rVV10": -3.72, "HSE06-D3(BJ)": -3.53, "rev-vdW-DF2": -3.55, "RPBE": -5.31}, {"member": "Si", "note": "Its own record lists a doubt. Earlier steps left its group in a pit, and the value includes the relief of any strain there. Its layer is crowded, and the value includes that strain or its relief.", "r²SCAN+rVV10": -4.49, "HSE06-D3(BJ)": -4.2, "rev-vdW-DF2": -4.28, "RPBE": -5.95}], "agreement": {"margin": 0.03, "all methods but RPBE": {"on_each_member's_sign": {"agree": 2, "disagree": 0}, "on_each_pair's_order": {"agree": 1, "disagree": 0}}, "all methods": {"on_each_member's_sign": {"agree": 2, "disagree": 0}, "on_each_pair's_order": {"agree": 1, "disagree": 0}}, "HSE06-D3(BJ) against r²SCAN+rVV10": {"on_each_member's_sign": {"agree": 2, "disagree": 0}, "on_each_pair's_order": {"agree": 1, "disagree": 0}, "mean_difference": 0.24, "mean_absolute_difference_as_percent_of_the_mean_size": 5.8, "mean_absolute_difference_in_changes_between_members_as_percent_of_their_mean_size": 13.0}, "rev-vdW-DF2 against r²SCAN+rVV10": {"on_each_member's_sign": {"agree": 2, "disagree": 0}, "on_each_pair's_order": {"agree": 1, "disagree": 0}, "mean_difference": 0.19, "mean_absolute_difference_as_percent_of_the_mean_size": 4.6, "mean_absolute_difference_in_changes_between_members_as_percent_of_their_mean_size": 5.2}, "RPBE against r²SCAN+rVV10": {"on_each_member's_sign": {"agree": 2, "disagree": 0}, "on_each_pair's_order": {"agree": 1, "disagree": 0}, "mean_difference": -1.52, "mean_absolute_difference_as_percent_of_the_mean_size": 37.1, "mean_absolute_difference_in_changes_between_members_as_percent_of_their_mean_size": 16.9}}}]}